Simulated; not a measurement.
{"formula": "Ti5Al2", "space_group": "C2/m", "property": "electric field gradients and quadrupole couplings", "method": {"name": "r²SCAN", "program": "dft", "known_error": "In our tests on 74 crystals, none a known magnet or with a U, 83 quadrupole couplings lay typically 10% from the measured ones, but small ones can be far off, and in four salts with nearly degenerate d orbitals Fe's Mössbauer splittings were mostly 1.6 to 3 times too large."}, "notes": ["The gradients are for atoms at rest. Vzz is the tensor's principal value of largest size. A coupling is the size of eQVzz/h, for the isotope's tabulated quadrupole moment Q (Stone, IAEA, INDC(NDS)-0833, 2021). A site's number counts its element's sites in the structure's order.", "The gradients are those of the magnetic state, whose order, uneven filling of the orbitals or slight distortion can give a site a gradient or an asymmetry that the structure's symmetry forbids. Where it makes a site's atoms differ, the largest is given. An NQR line leaves out the hyperfine field of that order, which would split it."], "caution": "Some of these results are doubtful; see the notes after them.", "values": {"sites": {"Ti1": {"Vzz_1e21_V_per_m2": -4.94, "asymmetry": 0.06, "isotope": "49Ti", "quadrupole_coupling_size_MHz": 29.5, "highest_NQR_line_MHz": 6.32}, "Ti2": {"Vzz_1e21_V_per_m2": -1.51, "asymmetry": 0.3, "isotope": "49Ti", "quadrupole_coupling_size_MHz": 9.03, "highest_NQR_line_MHz": 1.92}, "Ti3": {"Vzz_1e21_V_per_m2": 1.06, "asymmetry": 0.86, "isotope": "49Ti", "quadrupole_coupling_size_MHz": 6.34, "highest_NQR_line_MHz": 1.25}, "Al": {"Vzz_1e21_V_per_m2": 1.16, "asymmetry": 0.48, "Vzz_axis": "along its bonds to Al and Ti", "isotope": "27Al", "quadrupole_coupling_size_MHz": 4.12, "highest_NQR_line_MHz": 1.19}}}, "structure": {"cell": {"a": 9.408, "b": 3.876, "c": 6.457, "beta": 96.61}, "sites": [["Ti", "2a", 0, 0, 0], ["Ti", "4i", 0.1445, 0, 0.4264], ["Ti", "4i", 0.2819, 0, 0.8568], ["Al", "4i", 0.4284, 0, 0.2874]], "relaxed_in": "r²SCAN", "starting_structure": "a calculated one from the Alexandria database"}, "ground_state": {"method": "r²SCAN", "program": "dft", "energy_above_hull_meV_per_atom": 39, "magnetic_order": "antiferromagnetic"}, "notes_on_the_results": {"notes": ["By Löwdin's projections, Al's p orbital along the axis of Vzz holds 0.85 electrons, and the two across it 0.94 each on average. These counts move charge from anions to cations, so they compare only between sites with like neighbours, and to about 0.03 electron. In our tests an imbalance of under 0.2 electron followed the gradient poorly.", "At Ti1, Ti2 and Ti3, a coarser mesh of k-points may change the gradient by up to a quarter, or by 0.04 × 10²¹ V/m² where it is small.", "Where the asymmetry is near 1, Vzz's sign and axis say little.", "The remaining notes are on the crystal's structure and ground state.", "DFT often gives a metal weak moments that the real one lacks, so this one's may not be real.", "In its magnetic order, a distortion strains the crystal by up to 0.3%, which is averaged out in the structure that is given."]}, "run_times": {"this_property": ["r²SCAN single point with electric field gradients, 2 runs (14 atoms, spin-polarised): 69 s (448 k-points) and 2.1 min (832 k-points) on 16 vCPUs (AMD EPYC).", "r²SCAN single point (14 atoms, 480 k-points, spin-polarised): 92 s on 16 vCPUs (AMD EPYC).", "Together these used 76 vCPU-minutes."]}}